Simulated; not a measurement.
{"formula": "Mn2VGa", "space_group": "Fm-3m", "property": "the formation energy and the cohesive energy", "method": {"name": "the RPA on formation and cohesion, starting from the crystal as relaxed in r²SCAN", "program": "VASP 6.6.1", "as_run": ["VASP calculated the energy by the RPA, with exact exchange, on r²SCAN's orbitals, for the structure that r²SCAN relaxed, and moved no atom."], "by_quantity": ["formation energy: RPA; from α-Mn"], "in_general": "Exact exchange plus correlation in the random-phase approximation (RPA), on r²SCAN's orbitals, for the relaxed crystal, its elements and most free atoms, without vibrations. It takes metals and magnets. In our tests it missed 41 measured formation enthalpies by 0.05 eV per atom on average, and r²SCAN by 0.07. Twelve light insulators' cohesive energies were 0.1 to 0.4 eV per atom below the measurements in Goldzak et al. (2022). VASP gives the exchange and correlation energies. In a second check, our DFT code repeats them for the crystal and most elements, but no free atom. Our own scripts combine and extrapolate runs with several cutoffs, k-meshes, boxes and frozen cores.", "caveats": ["In our two tests on magnetic alloys the RPA was no surer than r²SCAN: both came within 0.02 eV per atom of CoPt's measured formation enthalpy, and bound FePt about 0.1 too strongly.", "The error is judged from the changes with the k-mesh and from tests against a second program. It leaves out the RPA's own error.", "The RPA's orbitals, r²SCAN's and not PBEsol's, were chosen here partly because they matched measured energies and volumes slightly better, in tests that may have included this crystal."]}, "notes": ["VASP calculated the energy by the RPA, with exact exchange, on r²SCAN's orbitals, for the structure that r²SCAN relaxed, and moved no atom.", "In our two tests on magnetic alloys the RPA was no surer than r²SCAN: both came within 0.02 eV per atom of CoPt's measured formation enthalpy, and bound FePt about 0.1 too strongly.", "Each code has its own such shift, which cancels in a formation energy as far as the atoms keep their elements' moments.", "The error is judged from the changes with the k-mesh and from tests against a second program. It leaves out the RPA's own error. The calculations went as far as 125 k-points for Mn₂VGa."], "values": {"formation_energy_by_the_RPA_in_eV_per_atom": "-0.2 (from α-Mn)", "cohesive_energy_by_the_RPA_in_eV_per_atom": null}, "structure": {"cell": {"a": 6.052}, "sites": [["Mn", "8c", 0.25, 0.25, 0.25], ["V", "4a", 0, 0, 0], ["Ga", "4b", 0.5, 0.5, 0.5]], "relaxed_in": "r²SCAN", "starting_structure": "a calculated one from the Materials Project"}, "notes_on_the_results": {"notes": ["Formation energy by the RPA: −0.20 ± 0.06 eV per atom, from α-Mn (space group I-43m), bcc V (space group Im-3m) and α-Ga (space group Cmce), whose energies were found beforehand. That form of Mn is over our size limit for this set-up of the RPA, so its energy is taken as that of antiferromagnetic γ-Mn (space group I4/mmm), less the 64 meV per atom by which PBE puts that above it. r²SCAN makes the moments of metallic Mn too large, so the magnetic part of its energy is the RPA's on PBEsol's orbitals, which in VASP lowers the metal's energy by 0.03 eV for each Mn atom. Solid V and Ga are as r²SCAN+rVV10 relaxed them, and Mn as PBE did.", "r²SCAN itself gives a formation energy of −0.311 eV per atom, from antiferromagnetic δ-Mn (space group Im-3m, lower in r²SCAN than its usual form).", "There is no cohesive energy by the RPA, since this set-up has no energy for a free atom of V. r²SCAN itself gives a cohesive energy of 3.80 eV per atom.", "Mn₂VGa was run with spin, in the magnetic order that it was relaxed in, and r²SCAN's orbitals give it up to 3.3 μB on an atom.", "The energy of Mn₂VGa is lowered by an estimated 0.01 eV per atom, in step with its pure elements' when their magnetism is taken from PBEsol's orbitals, which give truer moments."], "on_the_method": {"uncertainty_of_the_calculation": {"formation energy": "0.06 eV per atom"}}}, "run_times": {"this_calculation": ["Choice of k-meshes: 1 s on 4 vCPUs (Intel Xeon).", "VASP, r²SCAN ground state, 2 runs (4 atoms, spin-polarised): 24 s (3×3×3 k-mesh) and 4.4 min (18×18×18 k-mesh) on 16 vCPUs (AMD EPYC).", "VASP, RPA@r²SCAN total energy with its ground state (4 atoms, 3×3×3 k-mesh, 540 eV cutoff, all bands, 360 eV response cutoff, spin-polarised): 21 min on 32 vCPUs (Intel Xeon).", "VASP, EXX@r²SCAN energy with its ground state, 2 runs (4 atoms, 3×3×3 k-mesh, spin-polarised): 37 to 49 s each on 16 vCPUs (AMD EPYC).", "VASP, RPA@r²SCAN total energy at reduced cutoffs with its ground state, 2 runs (4 atoms, 400 eV cutoff, bands to 220 eV, 150 eV response cutoff, spin-polarised): 2.1 min (3×3×3 k-mesh) and 5.5 min (4×4×4 k-mesh) on 16 vCPUs.", "VASP, RPA@r²SCAN total energy at reduced cutoffs with its ground state (4 atoms, 5×5×5 k-mesh, 400 eV cutoff, bands to 220 eV, 150 eV response cutoff, spin-polarised): 12 min on 32 vCPUs (Intel Xeon).", "Together these used 21 vCPU-hours."]}}